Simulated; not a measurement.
{"formula": "Pd2Te3", "space_group": "R-3m", "property": "optical response and colour of a metal", "method": {"name": "r²SCAN+rVV10", "program": "dft", "known_error": "In our tests on 21 metals, its reflectance near 633 nm missed the measured one by 4 percentage points in the median, but by 19 to 28 in copper, TiN and AuAl₂, and in an earlier test by 38 in VN."}, "notes": ["The spectrum is that of independent particles, without local fields or spin–orbit coupling. The free electrons' damping isn't calculated, but taken as 0.1 eV. The transitions between bands are smeared by 0.1 eV, and their lifetimes, which would smooth peaks and dips, are left out.", "A reflectance is a flat surface's at normal incidence, and the colour is that of its mirror reflection in daylight. They and ε are means over polarisations. The film is free-standing and has that mean ε, and the sunlight is AM1.5G. The sphere is far smaller than the wavelength, and a value for a range is a mean over photon energy.", "Local fields would change ε most for light polarised perpendicular to its layers.", "The lowest plasmon is taken as the first energy at which ε₁ rises through zero with an ε₂ under 2, or under 5 if that zero is sharp. The strongest peak of energy loss can lie far higher. Over 8 eV ε₁ often grazes zero, so the plasmon can be many eV wide, and another zero could have counted. Its energy hasn't been tested against measurement."], "caution": "The crystal's structure or ground state is in some doubt; see the notes after the results.", "values": {"unscreened_plasma_energy_of_free_electrons_eV": 6.58, "least_unscreened_plasma_energy_over_polarisations_eV": 6.19, "polarisation_of_plasmon_and_onset": "none, as they are those of the mean ε", "lowest_plasmon_eV": 17.74, "interband_onset_eV": null, "reflectance_percent": {"450 nm": 73, "550 nm": 80, "633 nm": 81, "650 nm": 81}, "permittivity_at_633_nm": {"ε1": -23, "ε2": 16}, "interband_ε2": {"0.5 eV": 88, "0.75 eV": 79, "1 eV": 53, "1.25 eV": 36, "1.5 eV": 29, "2 eV": 14, "3 eV": 5.3, "5 eV": 4.2}, "plasmonic_quality_−ε1/ε2_at_633_nm": 1.5, "colour_CIELAB": {"L*": 91, "a*": -1, "b*": 5, "C*": 5}, "sunlight_absorbed_by_an_opaque_piece_percent": 20, "daylight_through_a_10_nm_film_percent": 26, "width_of_hyperbolic_range_eV": 0.0, "absorption_of_a_small_sphere_in_water_um2_per_um3": {"400 to 700 nm": 16, "700 to 1350 nm": 2.3}, "mean_interband_ε2_from_800_to_2500_nm": 55}, "structure": {"cell": {"a": 3.995, "c": 25.081}, "sites": [["Pd", "6c", 0, 0, 0.3991], ["Te", "3a", 0, 0, 0], ["Te", "6c", 0, 0, 0.2138]], "relaxed_in": "r²SCAN+rVV10", "starting_structure": "a calculated one from the Alexandria database"}, "ground_state": {"method": "r²SCAN+rVV10", "program": "dft", "energy_above_hull_meV_per_atom": 48, "magnetic_order": "none"}, "notes_on_the_results": {"notes": ["The free electrons' plasma energy is 6.58 eV (6.8 across c and 6.2 along c). The mean ε₁ first rises through zero at 6.14 eV, but with an ε₂ of 3.8 that is too damped to count as a plasmon. With such a loss a zero counts only if its width is under a fifth of its energy, and this one's width is more than that energy. The lowest zero that is sharp, or has little loss, is the plasmon at 17.74 eV.", "Up to 8 eV, the mean ε₂ of the transitions between bands has a local peak of 4.8 at 5.2 eV. It is already over 1 at 0.3 eV, the lowest energy that is looked at, so no onset is given. A clear window, in which it stays under 1 just above the plasmon, is looked for only where the plasmon lies under 5 eV.", "At 633 nm, depending on the polarisation, it reflects 82% across c and 79% along c, a contrast of 3 points.", "Between 0.5 and 5 eV, a small sphere of it in water absorbs with its most prominent peak at 4.28 eV, where its cross-section for each volume is 125 μm² per μm³ and ε is −3.4 + 3.5i for the polarisation that absorbs most. The sphere's plasmon needs ε₁ near −3.5 and a small ε₂.", "From 5.60 eV to 6.19 eV, ε₁ is negative for one polarisation and positive for another, and that is the widest of several such stretches. But to count as hyperbolic it has to be larger in size than ε₂ in both, and no such range is 0.05 eV wide. Within that stretch it comes nearest at 5.72 eV, where ε is 0.18 + 4.2i across c and −1.0 + 2.9i along c.", "The remaining notes are on the crystal's structure and ground state.", "Another structure of this formula, one from OQMD in space group P-3m1, lies 36 meV per atom below the crystal."]}, "run_times": {"this_property": ["r²SCAN+rVV10 single point with independent-particle optics (5 atoms, 578 k-points, 289-point k-mesh for the optics, 86 bands, k·p interpolation between the k-points): 70 s on 4 vCPUs (Intel Xeon)."]}}